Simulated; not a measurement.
{"formula": "Co3O2(BO3)", "space_group": "Pbam", "property": "orbital make-up of the electronic states", "method": {"name": "r²SCAN+U (U = 2.3 eV on Co), with Löwdin's projections of the states", "program": "our DFT code", "known_error": "In our tests on eleven compounds of Cr to Ni, VASP's U, which acts on other orbitals than our DFT code's, gave the d states 1 to 9 points more of the valence edge, in one made the lowest empty state another band's, and moved the d states' centre up by up to 0.4 eV and the anion's p down by up to 0.6 in the five where those were compared, while another choice of orbitals often changes a share by 10 to 60% of itself."}, "notes": ["Our DFT code projects the states on free atoms' orbitals, made orthogonal by Löwdin's method, and our own script averages over energy, so counts and shares are approximate.", "A shell's centre is the mean energy of the middle 80% of its filled states, over all its element's atoms, and its marks are the means around their 10% and 90% points. Its count includes its share of the bonds, so a formally empty shell has one too.", "What a shell has below the lowest energy that is counted, as in the 2s bands of N, O and F, is left out, so its count can be short.", "Energies are from the valence-band top, and states are counted down to −12 eV. A shell may have gaps between its marks, so its centre is a mean and needn't be a level. Weight in a distant band can pull a mark far out, and the centre too.", "The U lowers the filled states of the shell that it acts on and raises the empty ones, so these figures depend on its size.", "The shares of the highest filled and the lowest empty state are means over any states that are degenerate with them. Those within 0.3 eV can differ, since a flatter band nearby can outweigh that state.", "The rest of the states lies in shells that aren't named, such as most elements' outer s, or in no orbital, as between the atoms. Most metals' empty p shells aren't projected on, so their neighbours' counts and shares take in part of that weight.", "The remaining notes are on the crystal's structure and ground state.", "In our tests on oxides, the gap in r²SCAN with a U missed measured ones by 0.5 eV on average, and was about as often too wide as too narrow.", "r²SCAN+U can choose the wrong magnetic order, or give one to a crystal that really has none."], "caution": "The crystal's structure or ground state is in some doubt; see the notes after the results.", "structure": {"cell": {"a": 9.318, "b": 12.009, "c": 2.962}, "sites": [["Co", "2a", 0, 0, 0], ["Co", "2d", 0, 0.5, 0.5], ["Co", "4g", 0.2428, 0.3878, 0], ["Co", "4h", 0.0029, 0.7762, 0.5], ["B", "4g", 0.235, 0.6394, 0], ["O", "4g", 0.1189, 0.1415, 0], ["O", "4g", 0.1586, 0.5403, 0], ["O", "4g", 0.1608, 0.7388, 0], ["O", "4h", 0.1165, 0.3585, 0.5], ["O", "4h", 0.1249, 0.9194, 0.5]], "relaxed_in": "r²SCAN+U (U = 2.3 eV on Co)", "starting_structure": "a measured one from the Crystallography Open Database"}, "values": {"filled_shells": {"Co 3d": {"electrons_per_atom": 7.2, "centre_eV": -2.89, "lower_mark_eV": -5.8, "upper_mark_eV": -0.7}, "B 2p": {"electrons_per_atom": 1.0, "centre_eV": -6.13, "lower_mark_eV": -7.5, "upper_mark_eV": -2.9}, "O 2p": {"electrons_per_atom": 5.1, "centre_eV": -4.28, "lower_mark_eV": -7.4, "upper_mark_eV": -1.3}}, "shares_within_0.3_eV_of_the_valence_band_top_percent": {"O 2p": 52, "Co 3d": 45, "the rest": 2}, "shares_within_0.3_eV_of_the_conduction_band_bottom_percent": {"Co 3d": 73, "O 2p": 20, "B 2p": 1, "the rest": 7}, "shares_of_the_highest_filled_state_percent": {"O 2p": 65, "Co 3d": 33, "the rest": 2}, "shares_of_the_lowest_empty_state_percent": {"Co 3d": 77, "O 2p": 13, "B 2p": 1, "the rest": 8}, "other_spins_edge_below_the_valence_band_top_eV": 0.23, "other_spins_edge_above_the_conduction_band_bottom_eV": 0.19, "top_and_bottom_have_opposite_spins": false}, "ground_state": {"method": "r²SCAN+U", "program": "our DFT code", "energy_above_hull_meV_per_atom": 27, "magnetic_order": "ferrimagnetic"}, "notes_on_the_results": {"notes": ["The remaining notes are on the crystal's structure and ground state.", "The electrons with a U may settle in several states, and this is the lowest that a search found in this cell."]}, "run_times": {"this_property": ["Our DFT code, r²SCAN+U single point with density of states (36 atoms, 81 k-points, 570-point k-mesh for the density of states, spin-polarised): 2.3 min on 16 vCPUs (AMD EPYC)."]}}